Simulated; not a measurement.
{"formula": "TiPdPtCu", "space_group": "I-4m2", "property": "orbital make-up of the electronic states", "method": {"name": "r²SCAN, with Löwdin's projections of the states", "program": "our DFT code", "known_error": "In our tests on 61 crystals, our DFT code and VASP agreed within 0.05 eV on a centre and 1 point on a share nine times in ten, but another choice of orbitals often changes a share by 10 to 60% of itself, and typically moves a centre by 0.1 eV, or by 0.3 for an early metal's d and 0.7 for a metal's p."}, "notes": ["Our DFT code projects the states on free atoms' orbitals, made orthogonal by Löwdin's method, and our own script averages over energy, so counts and shares are approximate.", "A shell's centre is the mean energy of the middle 80% of its filled states, over all its element's atoms, and its marks are the means around their 10% and 90% points. Its count includes its share of the bonds, so a formally empty shell has one too.", "Energies are from the Fermi level, and states are counted down to −12 eV, or −17 for Ti 3d. A shell may have gaps between its marks, so its centre is a mean and needn't be a level. Weight in a distant band can pull a mark far out, and the centre too.", "Densities of states are of both spins, and are converged to about 5%, except beside narrow peaks and in dips. Those at the Fermi level are averaged over about 0.1 eV, so beside a steep edge they take in its tail.", "The rest of the states lies in shells that aren't named, such as most elements' outer s, or in no orbital, as between the atoms. Most metals' empty p shells aren't projected on, so their neighbours' counts and shares take in part of that weight.", "These states are calculated without spin–orbit coupling, which would split Pt 5d."], "values": {"filled_shells": {"Ti 3d": {"electrons_per_atom": 2.8, "centre_eV": -2.61, "lower_mark_eV": -5.5, "upper_mark_eV": -0.3}, "Pd 4d": {"electrons_per_atom": 9.2, "centre_eV": -3.74, "lower_mark_eV": -5.6, "upper_mark_eV": -1.8}, "Pt 5d": {"electrons_per_atom": 9.0, "centre_eV": -3.9, "lower_mark_eV": -5.6, "upper_mark_eV": -1.8}, "Cu 3d": {"electrons_per_atom": 9.7, "centre_eV": -2.89, "lower_mark_eV": -4.6, "upper_mark_eV": -1.7}}, "states_at_the_fermi_level_per_eV_per_atom": 0.43, "mean_states_per_eV_per_atom_in_ranges_from_the_fermi_level": {"−1.5 to 0 eV": 0.58, "−0.3 to 0 eV": 0.44, "0 to 0.3 eV": 0.42, "0 to 1.5 eV": 0.82}, "shares_at_the_fermi_level_percent": {"Ti 3d": 56, "Pt 5d": 8, "Pd 4d": 7, "Cu 3d": 6, "the rest": 23}, "states_at_the_fermi_level_per_eV_per_atom_of_its_element": {"Ti 3d": 0.98, "Pd 4d": 0.11, "Pt 5d": 0.14, "Cu 3d": 0.11}}, "structure": {"cell": {"a": 3.92, "c": 7.366}, "sites": [["Ti", "2a", 0, 0, 0], ["Pd", "2c", 0, 0.5, 0.25], ["Pt", "2d", 0, 0.5, 0.75], ["Cu", "2b", 0, 0, 0.5]], "relaxed_in": "r²SCAN", "starting_structure": "a calculated one from the Alexandria database"}, "ground_state": {"method": "r²SCAN", "program": "our DFT code", "energy_above_hull_meV_per_atom": 0, "magnetic_order": "none"}, "notes_on_the_results": {"notes": ["Within 1.5 eV of the Fermi level the density of states, per eV and atom and averaged over about 0.1 eV, is highest (1.85) at +1.45 eV. Within 1.5 eV of the Fermi level it is lowest (0.34) at +0.50 eV."]}, "run_times": {"this_property": ["Our DFT code, r²SCAN single point with density of states (4 atoms, 10×10×10 k-mesh, 19×19×19 k-mesh for the density of states): 51 s on 4 vCPUs (AMD EPYC)."]}}